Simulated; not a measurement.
{"material": "amorphous Zr₇₂Zn₂₈ oxide", "nominal_atomic_percent": {"O": 63.24, "Zn": 10.29, "Zr": 26.47}, "how_its_cells_were_made": "The learned potential PET-MAD-S 1.6 cooled 6 melts of about 98 atoms (starting temperature 3300 to 3900 K) at 73 to 250 K/ps, with its pressure corrected to DFT's, to 45% of their starting temperature, and then to 300 K in a few ps. VASP, in r²SCAN+rVV10 without spin, then relaxed each glass's atoms and volume at 0 K. Springs kept the hot anions from pairing. So fast a quench leaves more disorder than a real glass has, and the composition may really crystallise or unmix.", "cell": "Number 2 of 6. One cell's values scatter about the glass's.", "atoms_in_the_cell": {"O": 62, "Zn": 10, "Zr": 26}, "structure": {"method": "A learned potential's quench, last relaxed in r²SCAN+rVV10 by our DFT code.", "cubic_cell_side_angstrom": 10.518, "positions_angstrom": {"O": [[8.45, 8.03, 8.81], [5.62, 5.29, 7.83], [9.79, 3.74, 4.93], [4.08, 2.13, 3.45], [1.69, 1.96, 5.46], [5.59, 7.48, 2.13], [9.95, 5.44, 2.19], [2.24, 1.88, 8.43], [4.35, 4.65, 2.56], [4.12, 9.62, 4.2], [9.35, 2.95, 2.43], [1.9, 5.34, 1.35], [5.25, 8.1, 7.61], [5.22, 2.59, 7.88], [5.93, 7.86, 10.05], [0.29, 7.41, 9.86], [10.41, 2.62, 7.88], [3.19, 7.95, 9.95], [7.4, 2.36, 10.22], [3.06, 7.81, 2.08], [7.84, 5.32, 9.92], [1.4, 3.19, 3.09], [0.12, 4.58, 9.86], [7.96, 10.42, 9.89], [9.57, 9.27, 4.93], [9.68, 1.16, 5.87], [2.37, 4.39, 6.54], [5.01, 10.37, 9.48], [0.31, 7.82, 7.18], [8.16, 7.15, 4.08], [7.14, 5.02, 2.39], [10.18, 10.45, 8.39], [0.49, 8.18, 2.65], [4.79, 2.84, 10.43], [4.91, 7.04, 5.01], [2.1, 2.73, 0.58], [8.47, 7.87, 1.18], [7.44, 0.58, 7.48], [6.96, 9.61, 3.87], [2.18, 8.2, 5.06], [4.74, 3.88, 5.21], [1.19, 9.76, 10.26], [8.82, 0.71, 3.47], [7.14, 4.41, 4.93], [2.9, 7.21, 7.44], [3.0, 5.05, 9.32], [9.51, 10.22, 1.42], [7.77, 3.26, 7.76], [8.46, 5.95, 7.07], [6.49, 1.57, 4.82], [9.97, 1.97, 0.08], [0.33, 5.3, 7.51], [10.35, 6.34, 4.92], [2.44, 10.01, 7.38], [7.46, 8.83, 6.42], [3.49, 10.4, 1.82], [1.16, 0.47, 3.19], [4.88, 10.49, 6.59], [6.04, 10.22, 1.49], [6.54, 2.07, 2.24], [2.37, 5.58, 4.26], [5.27, 5.41, 10.48]], "Zn": [[6.32, 2.8, 6.3], [3.96, 6.46, 3.27], [5.71, 5.5, 5.94], [2.56, 1.61, 2.25], [5.75, 1.22, 0.27], [0.94, 6.3, 3.1], [1.71, 7.16, 0.7], [1.23, 1.13, 10.23], [6.33, 7.81, 3.96], [9.21, 4.07, 6.7]], "Zr": [[10.42, 1.95, 4.07], [9.11, 8.99, 2.99], [8.79, 5.14, 3.81], [4.51, 6.65, 8.85], [2.81, 3.55, 4.66], [7.0, 6.5, 0.93], [1.55, 3.94, 8.41], [5.4, 0.45, 3.31], [5.9, 3.61, 3.42], [8.7, 1.61, 8.73], [6.8, 9.24, 8.38], [3.97, 8.72, 6.08], [0.84, 0.97, 7.04], [0.31, 3.85, 1.23], [2.19, 9.27, 3.28], [7.91, 0.14, 5.45], [4.13, 0.97, 8.08], [8.42, 1.44, 1.46], [9.57, 9.19, 10.22], [6.27, 3.88, 9.23], [4.58, 8.86, 0.87], [1.64, 8.56, 8.59], [3.59, 4.3, 0.67], [1.55, 6.31, 6.07], [9.43, 6.09, 8.89], [9.08, 7.63, 6.07]]}}, "density": {"method": "The volume that VASP's r²SCAN+rVV10 gave after the learned potential's quench.", "known_error": "It was 4% from the measured density (root mean square) in 45 oxide glasses and dense films.", "g_per_cm3": 5.73}, "thermal_conductivity": {"method": "Calculated by the harmonic theory of Allen and Feldman, in r²SCAN+rVV10 without spin, by our plane-wave PAW DFT code. That relaxed the cell's atoms again at its volume, to 0.003 eV/Å, and found its force constants by perturbation theory, at 500 eV and Γ. They were interpolated to 4×4×4 wavevectors, with the long-ranged forces of the Born charges. A mode's diffusivity sums its couplings to the others by the heat flux, and we gave that sum's delta function a Gaussian's standard deviation of 1.1 meV, which is four spacings of the lower half of the modes. The modes have Bose–Einstein statistics, and the structure is frozen at every temperature. Anharmonicity, the long free paths of sound waves, any electrons' heat and a film's interfaces are left out.", "known_error": "It usually reads low, and it failed its check on films. For about 55 bulk oxide glasses at room temperature, it gave a median 0.8 of the measured value, and 0.65 to 1.1 for eight in ten. About a quarter of those were measured as diffusivities, which we multiplied by our own heat capacities. For 19 oxide and nitride films the median was 0.8 too, but that range was 0.5 to 1.6, and it predicted the changes between one laboratory's films no better than assuming none. In–Zn and In–Ga–Zn oxides read 0.45 to 0.75, and no oxide of Hf or Zr could be checked. Other temperatures are nearly unchecked, and the cold values can be much lower still, as Si₃N₄'s was at 100 K.", "at_300_k_w_per_m_k": 1.07, "along_x_y_and_z_at_300_k_w_per_m_k": [1.04, 1.07, 1.11], "by_temperature_w_per_m_k": {"100 K": 0.515, "150 K": 0.737, "200 K": 0.893, "250 K": 1.0, "300 K": 1.07, "400 K": 1.16, "500 K": 1.21, "600 K": 1.24}}, "dielectric_response": {"method": "Perturbation theory in r²SCAN+rVV10 by our DFT code, on a shifted 2×2×2 mesh, with the ions' part from the harmonic modes at Γ. One soft mode can dominate that part in a cell.", "known_error": "These weren't themselves checked against measurements. In 356 oxide cells both constants were a median 2% above those of a method in VASP, whose static constant erred by about 25% against measured oxides. That one was 1.6 to 1.8 times too high for five of nine films with much La or Zr, and only 0.4 to 0.6 of the four highest measured constants, those of Nb₂O₅, SrTa₂O₆, LaLuO₃ and a bismuth borate.", "electronic_dielectric_constant": 4.7, "static_dielectric_constant": 23.5, "mean_born_charges_e": {"O": -2.53, "Zn": 2.3, "Zr": 5.15}}, "notes_on_the_results": {"remarks": ["1 of the 6 melts showed Bragg peaks at first, and ended amorphous only when cooled again, faster."]}, "run_times": ["r²SCAN+rVV10 relaxation, perturbation theory with a field and Allen–Feldman sums in our DFT code (98 atoms): 482 s on 16 vCPUs (AMD EPYC)."]}